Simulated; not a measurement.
{"formula": "MoO2", "space_group": "Fm-3m", "property": "a calculation that gave no result", "of": {"calculation": "magnetocrystalline anisotropy", "settings": {"functional": "r2SCAN", "self-consistent": false}}, "method": {"name": "magnetocrystalline anisotropy, for the crystal as relaxed in r²SCAN+U (U = 2.7 eV on Mo)", "program": "dft"}, "notes": ["The remaining notes are on the crystal's structure and ground state.", "The gap in r²SCAN+U may be too narrow, but a U on Mo or W can also open a gap in a crystal that is really a metal.", "r²SCAN+U can choose the wrong magnetic order, or give one to a crystal that really has none."], "caution": "The crystal's structure or ground state is in some doubt; see the notes after the results.", "structure": {"cell": {"a": 4.938}, "sites": [["Mo", "4a", 0, 0, 0], ["O", "8c", 0.25, 0.25, 0.25]], "relaxed_in": "r²SCAN+U (U = 2.7 eV on Mo)", "starting_structure": "a calculated one from the Alexandria database"}, "ground_state": {"method": "r²SCAN+U", "program": "dft", "energy_above_hull_meV_per_atom": 0, "magnetic_order": "ferromagnetic"}, "notes_on_the_results": {"notes": ["It gave no orbital moments. These values may be far off, even in sign, since it is an insulator whose Mo has 2 of one spin's d orbitals, and none of the other's, over 80% full. In r²SCAN the spin moments within atomic spheres are Mo 1.28, O 0.03 μB. This calculation leaves out the U, so its moments and gap differ from the ground state's. The net spin moment gives μ₀M = 0.77 T. Without spin–orbit coupling, and on a rough k-mesh, the gap is about 1.5 eV. The crystal and its order are cubic, so to second order in the coupling no direction is favoured. The fourth-order constant that is left isn't calculated. No orbital moments are given, since they come from second variation, which fails for this crystal. The finest k-mesh has 343 points, with a smearing of 0.05 eV.", "The remaining notes are on the crystal's structure and ground state.", "A U works against bonds between atoms of Mo or W, and favours moments in their place: in our tests with r²SCAN, it removed the pairs of MoO₂'s measured structure, and took the real La₂Mo₂O₇ from 9 to 67 meV per atom above the hull. Here such atoms have moments and lie near enough to bond, so those moments, the structure and any gap may be false, and the crystal may seem more stable than it is."]}, "run_times": {"this_calculation": ["r²SCAN single point with force-theorem magnetic anisotropy, stopped by an error (3 atoms, 7×7×7 k-mesh, spin-polarised): 4 s on 16 vCPUs (AMD EPYC).", "r²SCAN single point (3 atoms, 7×7×7 k-mesh, spin-polarised): 3 s on 4 vCPUs (AMD EPYC).", "Together these used 76 vCPU-seconds."]}}